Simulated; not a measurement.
{"formula": "TiNbMn4", "space_group": "R3m", "property": "magnetic ground state among collinear orders", "method": {"name": "r²SCAN", "program": "dft", "known_error": "On metals of V to Ni other than oxides and halides in our tests, it told rightly whether a magnet has a net moment or is an antiferromagnet in 82 of 96, made strong magnets' net moments 14% too large on average, and gave moments to 13 of 22 that have no magnetic order. Its competing phases and elements may have used any of our builds. Put on one zero, their energies agreed within 0.13 meV per atom in nine of ten, but about one magnetic run in fifty ended in another state."}, "notes": ["The moments are spins alone, and a site's is that within a sphere whose radius is about 0.4 of its atom's shortest bond.", "A label such as Mn1 counts that element's sites, in the structure's order.", "Moments that are too large can reverse the polarisation's sign, as they do in iron.", "In our tests r²SCAN made most magnetic metals' net moments too large, a few by over half. A weak moment can be several times too large, and even a large one may not be real."], "caution": "Some of these results are doubtful; see the notes after them.", "values": {"magnetic_order": "ferrimagnetic", "kind_of_order_is_decided_in_this_method": false, "net_moment_μB_per_formula_unit": 4.0, "magnetisation_T": 0.55, "site_moments_μB": {"Ti": -0.69, "Nb": -0.54, "Mn1": -2.37, "Mn2": 2.63}, "spin_polarisation_at_fermi_level_percent": -9, "list_of_orders": [{"order": "the ground state's order (spins opposed in half of the Mn–Mn pairs at 2.46 Å and 3/4 of the Mn–Ti pairs at 2.89 Å)", "energy_meV_per_magnetic_atom": -33}, {"order": "spins opposed in 2/3 of the Mn–Mn pairs at 2.46 Å (no moment on Ti and no moment on Nb)", "energy_meV_per_magnetic_atom": -33}, {"order": "Mn opposed to Ti and Nb (spins opposed in none of the Mn–Mn pairs at 2.46 Å and all of the Mn–Ti pairs at 2.89 Å) (1.1 μB on Ti and 0.9 μB on Nb)", "energy_meV_per_magnetic_atom": 0}]}, "structure": {"cell": {"a": 5.013, "c": 11.648}, "sites": [["Ti", "3a", 0, 0, 0], ["Nb", "3a", 0, 0, 0.2528], ["Mn", "3a", 0, 0, 0.6276], ["Mn", "9b", 0.1669, 0.8331, 0.4606]], "relaxed_in": "r²SCAN", "starting_structure": "a calculated one from the Alexandria database"}, "ground_state": {"method": "r²SCAN", "program": "dft", "energy_above_hull_meV_per_atom": 29}, "notes_on_the_results": {"notes": ["By their coarse meshes of k-points, the list's energies can be several meV off.", "The polarisation is averaged over about 0.1 eV, and is negative since it favours the minority spin.", "The crystal's relaxation began in space group F-43m with 6 atoms in the primitive cell, and didn't keep that symmetry.", "The magnetic order is undecided, since the lowest states are too close to rank with confidence. One of them has opposed spins and no net moment, and the values are for another. Spins are opposed in all of the Mn1–Mn2 pairs at 2.42 Å and in none of the Mn2–Mn2 pairs at 2.51 Å.", "This is the lowest state found from 29 collinear starts. The list's distances and energies, per Mn, are from rougher runs with fewer k-points, on one structure from earlier in the search, far from the final one. With the two compared states relaxed and with the full k-points, this state lies 32 meV per Mn below the state that parallel spins led to. Some spins of a parallel start turned over by themselves, so there is no relaxed parallel state to compare with. The list leaves out further states, from +1.0 up."]}}